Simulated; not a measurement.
{"formula": "CaNi3AlB", "space_group": "P6/mmm", "property": "Bader charges", "method": {"name": "r²SCAN, with Bader's analysis of the density", "program": "our DFT code", "known_error": "In our tests on over 100 crystals, our DFT code's and VASP's mean charges of an element differed by 0.01 e in the median, and by about 0.3 e at most, in perchlorates, where our DFT code's match a calculation with all the electrons."}, "notes": ["A Bader charge is not an oxidation state: in a salt it's usually smaller, and in an alloy it also counts how the atoms share the space.", "Our own script averages the atoms' charges, and gives any maximum of the density on a bond between two like atoms of a non-metal or metalloid to those atoms.", "Electrons between the atoms, as in an electride, count as an atom's unless the density has a maximum there."], "values": {"mean_charges_e": {"Ca": 1.34, "Ni": -0.78, "Al": 1.33, "B": -0.34}, "mean_basin_volumes_Å3": {"Ca": 12.6, "Ni": 15.9, "Al": 9.3, "B": 8.1}}, "structure": {"cell": {"a": 5.209, "c": 6.61}, "sites": [["Ca", "1a", 0, 0, 0], ["Ca", "1b", 0, 0, 0.5], ["Ni", "6i", 0.5, 0, 0.3003], ["Al", "2c", "1/3", "2/3", 0], ["B", "2d", "1/3", "2/3", 0.5]], "relaxed_in": "r²SCAN", "starting_structure": "a calculated one, made by putting other elements into a structure from the Materials Project or the Crystallography Open Database and relaxing it with the learned potential PET-OMat"}, "ground_state": {"method": "r²SCAN", "program": "our DFT code", "energy_above_hull_meV_per_atom": 0, "magnetic_order": "none"}, "run_times": {"this_property": ["Our DFT code, r²SCAN single point with Bader charges (12 atoms, 800 k-points): 41 s on 4 vCPUs (AMD EPYC)."]}}